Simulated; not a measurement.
{"series": "SiCl2N(C(CH3)(NCH3))(CH3)* → SiClN(C(CH3)(NCH3))(CH3)* + Cl*, on the clean faces of conductors", "what_changes": "the face", "about": "These values are gathered from the members' own records, and the series may have further members that aren't given here. A pair of members is compared in the methods that have both. The methods disagree on it if two put it in opposite orders, each by more than any stated margin, and it's otherwise too close to tell if one is within that margin. Signs are counted likewise. A percentage is null where the mean size is within the margin. Agreement between methods doesn't show that they're right.", "quantities": [{"quantity": "the reaction's energy, in eV", "methods_and_checks": ["Plane-wave PAW DFT. rev-vdW-DF2 made the structures and vibrations, from starts that learned potentials proposed, and r²SCAN+rVV10, optB88-vdW and RPBE are single points on those structures. optB88-vdW is close kin to rev-vdW-DF2, so their agreement shows little, and RPBE has no dispersion, so it binds large fragments too weakly. A star marks what is adsorbed. Each fragment is alone in its cell on a clean face, where a film that grows is crowded and rough. Energies are electronic, with no zero-point energy unless they say so. Against 9 binding energies of H, O and small molecules on Ru, Rh and Ir, derived from measurements, the mean absolute error was 0.33 eV (29% of the mean size) in rev-vdW-DF2, 0.49 (43%) in r²SCAN+rVV10, 0.33 (29%) in optB88-vdW and 0.29 (25%) in RPBE. In rev-vdW-DF2, all of them were too strong. RPBE's error is mostly that of NH₃ and two alkanes, which it binds too weakly or not at all. In rev-vdW-DF2, 7 differences between them of over 0.2 eV (0.61 on average) were 25% off, and 100% had the right sign. So rev-vdW-DF2 missed our pass mark (0.2 eV and 25%, with differences under 50% off and 85% right in sign). Trends between faces are barely tested. No measured case had a halogen, a precursor or a large ligand, or was on Mo or a compound."], "members": [{"member": "CoSi(100)", "rev-vdW-DF2": 0.43, "r²SCAN+rVV10": 0.36, "optB88-vdW": 0.57, "RPBE": 0.46}, {"member": "CoSi₂(110)", "rev-vdW-DF2": 0.06, "r²SCAN+rVV10": 0.14, "optB88-vdW": -0.05, "RPBE": -0.12}, {"member": "CoSi₂(111)", "rev-vdW-DF2": 0.21, "r²SCAN+rVV10": 0.07, "optB88-vdW": 0.26, "RPBE": 0.09}, {"member": "CsCl-type RuSi(110)", "rev-vdW-DF2": 0.26, "r²SCAN+rVV10": 0.33, "optB88-vdW": 0.37, "RPBE": 0.24}, {"member": "IrSi(011)", "rev-vdW-DF2": -0.74, "r²SCAN+rVV10": -0.85, "optB88-vdW": -0.69, "RPBE": -0.94}, {"member": "MnP-type RhSi(011)", "rev-vdW-DF2": -0.55, "r²SCAN+rVV10": -0.56, "optB88-vdW": -0.53, "RPBE": -0.77}, {"member": "NiSi(010)", "rev-vdW-DF2": -0.35, "r²SCAN+rVV10": -0.49, "optB88-vdW": -0.33, "RPBE": -0.45}, {"member": "NiSi(111)", "rev-vdW-DF2": -0.22, "r²SCAN+rVV10": -0.27, "optB88-vdW": -0.22, "RPBE": -0.37}, {"member": "NiSi₂(111)", "rev-vdW-DF2": -0.24, "r²SCAN+rVV10": -0.29, "optB88-vdW": -0.17, "RPBE": -0.22}, {"member": "ScSi(010)", "rev-vdW-DF2": -1.1, "r²SCAN+rVV10": -1.15, "optB88-vdW": -1.14, "RPBE": -1.0}, {"member": "δ-Ni₂Si(100)", "rev-vdW-DF2": -0.29, "r²SCAN+rVV10": -0.38, "optB88-vdW": -0.18, "RPBE": -0.29}], "agreement": {"margin": 0.05, "all methods but RPBE": {"on_each_member's_sign": {"agree": 10, "disagree": 0, "too_close_to_tell": 1}, "on_each_pair's_order": {"agree": 49, "disagree": 1, "too_close_to_tell": 5}}, "all methods": {"on_each_member's_sign": {"agree": 10, "disagree": 1}, "on_each_pair's_order": {"agree": 49, "disagree": 2, "too_close_to_tell": 4}}, "r²SCAN+rVV10 against rev-vdW-DF2": {"on_each_member's_sign": {"agree": 11, "disagree": 0}, "on_each_pair's_order": {"agree": 50, "disagree": 1, "too_close_to_tell": 4}, "mean_difference": -0.0509, "mean_absolute_difference_as_percent_of_the_mean_size": 19.3, "mean_absolute_difference_in_changes_between_members_as_percent_of_their_mean_size": 15.8}, "optB88-vdW against rev-vdW-DF2": {"on_each_member's_sign": {"agree": 10, "disagree": 0, "too_close_to_tell": 1}, "on_each_pair's_order": {"agree": 51, "disagree": 0, "too_close_to_tell": 4}, "mean_difference": 0.0382, "mean_absolute_difference_as_percent_of_the_mean_size": 16.2, "mean_absolute_difference_in_changes_between_members_as_percent_of_their_mean_size": 15.6}, "RPBE against rev-vdW-DF2": {"on_each_member's_sign": {"agree": 10, "disagree": 1}, "on_each_pair's_order": {"agree": 51, "disagree": 1, "too_close_to_tell": 3}, "mean_difference": -0.0764, "mean_absolute_difference_as_percent_of_the_mean_size": 25.6, "mean_absolute_difference_in_changes_between_members_as_percent_of_their_mean_size": 23.8}}}, {"quantity": "the barrier, as the rise from the reactants to the highest of them, the top and the products, in eV", "methods_and_checks": ["Plane-wave PAW DFT. rev-vdW-DF2 made the structures and vibrations, from starts that learned potentials proposed, and r²SCAN+rVV10, optB88-vdW and RPBE are single points on those structures. optB88-vdW is close kin to rev-vdW-DF2, so their agreement shows little, and RPBE has no dispersion, so it binds large fragments too weakly. A star marks what is adsorbed. Each fragment is alone in its cell on a clean face, where a film that grows is crowded and rough. Energies are electronic, with no zero-point energy unless they say so. Against 15 barriers of small molecules on Ru, Rh, Ir and NiAl, derived from measurements (three are those of functionals that match molecular beams, one of them RPBE), the mean absolute error was 0.41 eV (46% of the mean size) in rev-vdW-DF2, 0.50 (55%) in r²SCAN+rVV10, 0.35 (39%) in optB88-vdW and 0.16 (18%) in RPBE. On average rev-vdW-DF2 put the 7 from the gas 0.56 eV (77%) too low, the 5 splittings on the surface 0.29 eV (31%) too low and the 3 recombinations 0.28 eV (22%) too high. In rev-vdW-DF2, 29 differences between them of over 0.2 eV (0.87 on average) were 58% off, and 86% had the right sign. So rev-vdW-DF2 missed our pass mark (0.2 eV and 25%, with differences under 50% off and 85% right in sign). RPBE met it. Trends between faces are barely tested. No measured case had a halogen, a precursor or a large ligand, or was on Mo or a silicide."], "members": [{"member": "CoSi(100)", "rev-vdW-DF2": 0.71, "r²SCAN+rVV10": 0.77, "optB88-vdW": 0.72, "RPBE": 0.79}, {"member": "CoSi₂(110)", "rev-vdW-DF2": 0.33, "r²SCAN+rVV10": 0.47, "optB88-vdW": 0.23, "RPBE": 0.16}, {"member": "CoSi₂(111)", "rev-vdW-DF2": 0.62, "r²SCAN+rVV10": 0.65, "optB88-vdW": 0.63, "RPBE": 0.56}, {"member": "CsCl-type RuSi(110)", "rev-vdW-DF2": 0.75, "r²SCAN+rVV10": 0.78, "optB88-vdW": 0.98, "RPBE": 1.15}, {"member": "IrSi(011)", "rev-vdW-DF2": 0.03, "r²SCAN+rVV10": 0.06, "optB88-vdW": 0.08, "RPBE": 0.1}, {"member": "MnP-type RhSi(011)", "rev-vdW-DF2": 0.04, "r²SCAN+rVV10": 0.13, "optB88-vdW": 0.07, "RPBE": 0.08}, {"member": "NiSi(010)", "rev-vdW-DF2": 0.11, "r²SCAN+rVV10": 0.11, "optB88-vdW": 0.13, "RPBE": 0.17}, {"member": "NiSi(111)", "rev-vdW-DF2": 0.52, "r²SCAN+rVV10": 0.6, "optB88-vdW": 0.5, "RPBE": 0.14}, {"member": "NiSi₂(111)", "rev-vdW-DF2": 0.27, "r²SCAN+rVV10": 0.33, "optB88-vdW": 0.36, "RPBE": 0.49}, {"member": "ScSi(010)", "rev-vdW-DF2": 0.15, "r²SCAN+rVV10": 0.18, "optB88-vdW": 0.15, "RPBE": 0.17}, {"member": "δ-Ni₂Si(100)", "rev-vdW-DF2": 0.25, "r²SCAN+rVV10": 0.15, "optB88-vdW": 0.39, "RPBE": 0.74}], "agreement": {"margin": 0.05, "all methods but RPBE": {"on_each_member's_sign": {"agree": 9, "disagree": 0, "too_close_to_tell": 2}, "on_each_pair's_order": {"agree": 42, "disagree": 2, "too_close_to_tell": 11}}, "all methods": {"on_each_member's_sign": {"agree": 9, "disagree": 0, "too_close_to_tell": 2}, "on_each_pair's_order": {"agree": 32, "disagree": 6, "too_close_to_tell": 17}}, "r²SCAN+rVV10 against rev-vdW-DF2": {"on_each_member's_sign": {"agree": 9, "disagree": 0, "too_close_to_tell": 2}, "on_each_pair's_order": {"agree": 44, "disagree": 0, "too_close_to_tell": 11}, "mean_difference": 0.0409, "mean_absolute_difference_as_percent_of_the_mean_size": 17.2, "mean_absolute_difference_in_changes_between_members_as_percent_of_their_mean_size": 20.9}, "optB88-vdW against rev-vdW-DF2": {"on_each_member's_sign": {"agree": 9, "disagree": 0, "too_close_to_tell": 2}, "on_each_pair's_order": {"agree": 48, "disagree": 2, "too_close_to_tell": 5}, "mean_difference": 0.0418, "mean_absolute_difference_as_percent_of_the_mean_size": 18.5, "mean_absolute_difference_in_changes_between_members_as_percent_of_their_mean_size": 30.8}, "RPBE against rev-vdW-DF2": {"on_each_member's_sign": {"agree": 9, "disagree": 0, "too_close_to_tell": 2}, "on_each_pair's_order": {"agree": 39, "disagree": 5, "too_close_to_tell": 11}, "mean_difference": 0.07, "mean_absolute_difference_as_percent_of_the_mean_size": 52.6, "mean_absolute_difference_in_changes_between_members_as_percent_of_their_mean_size": 88.3}}}]}